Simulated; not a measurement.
{"formula": "K2BaGeO4", "space_group": "I-4", "property": "effective masses", "method": {"name": "r²SCAN without spin–orbit coupling or phonons, as the bare bands' conductivity masses, averaged over each edge's carriers at 300 K", "program": "The DFT code and BoltzTraP2 26.3.1", "known_error": "We have no test on bands as narrow as its holes', whose masses depend strongly on the functional, and whose real carriers often hop as small polarons, while in our tests the electrons' masses of 12 semiconductors were 8% off HSE06's."}, "notes": ["A carrier's mass is the harmonic mean over directions.", "The distance to the next band is the least at one k-point, among the states within 0.1 eV of the edge.", "Coordinates of k are in the reciprocal axes of the conventional cell.", "The remaining notes are on the crystal's structure and ground state.", "The gap in r²SCAN is typically 20 to 30% too narrow, by our tests."], "values": {"electron_mass_mₑ": 0.45, "electron_masses_by_direction_mₑ": {"in the ab plane": 0.46, "along c": 0.43}, "electron_density_of_states_mass_mₑ": 0.44, "effective_density_of_conduction_states_at_300_K_per_cm3": 7.4e+18, "conduction_bottom_at": "Γ", "distance_to_the_next_conduction_band_eV": 2.75, "hole_mass_mₑ": 9.8, "hole_masses_by_direction_mₑ": {"in the ab plane": 8.1, "along c": 17}, "hole_density_of_states_mass_mₑ": 18, "effective_density_of_valence_states_at_300_K_per_cm3": 1.9e+21, "valence_top_at": "near k = (0.04, 0.63, 0)", "distance_to_the_next_valence_band_eV": 0.0}, "structure": {"cell": {"a": 6.068, "c": 8.627}, "sites": [["K", "2a", 0, 0, 0], ["K", "2c", 0, 0.5, 0.25], ["Ba", "2b", 0, 0, 0.5], ["Ge", "2d", 0, 0.5, 0.75], ["O", "8g", 0.1712, 0.3193, 0.6423]], "relaxed_in": "r²SCAN", "starting_structure": "a calculated one from the Alexandria database"}, "ground_state": {"method": "r²SCAN", "program": "dft", "energy_above_hull_meV_per_atom": 86, "magnetic_order": "none"}, "run_times": {"this_property": ["r²SCAN single point with band energies, 4 runs (8 atoms, 4×4×4 k-mesh): from 4 s (bands at 1 k-point) to 15 s (bands at 91 k-points) on 4 vCPUs (Intel Xeon), summing to 42 s.", "r²SCAN single point with band energies, 3 runs (8 atoms, 4×4×4 k-mesh): from 6 s (bands at 320 k-points) to 18 s (bands at 288 k-points) on 16 vCPUs (Intel Xeon), summing to 32 s.", "BoltzTraP2, band interpolation and Boltzmann transport (8 atoms, 5 bands, 412 irreducible k-points): 25 s on 4 vCPUs (AMD EPYC).", "Together these used 13 vCPU-minutes."]}}